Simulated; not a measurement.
{"formula": "C12H14AgF6N6Sb", "space_group": "C2/c", "property": "Mössbauer parameters", "of": {"nucleus": "121Sb"}, "method": {"name": "r²SCAN+rVV10", "program": "dft", "known_error": "In our tests its isomer shifts missed 16 measured ones by 0.5 mm/s on average, and its quadrupole couplings missed 83 measured ones of various elements, three of them Sb's, by 10% in the median."}, "notes": ["The parameters are for atoms at rest. Velocities are for the γ ray of 37.13 keV. The coupling is eQVzz, for the ground level's tabulated quadrupole moment Q of −543 mb (Stone, IAEA, INDC(NDS)-0833, 2021).", "The isomer shift is against InSb, from the density at the nucleus by a straight line that is fitted to the measured shifts of 16 sites. In our tests that line put InSb itself at +0.47 mm/s, and not at zero. How well it ranks similar crystals hasn't been tested.", "Spin–orbit coupling is left out, which can move the gradients at and beside Sb. In our tests it moved some heavy elements' by next to nothing, and Bi's in Bi₂Se₃ by over half.", "The remaining notes are on the crystal's structure and ground state.", "r²SCAN+rVV10 puts Cu's and Ag's filled d levels too high, so such a compound's gap is typically 0.6 to 1.1 eV too narrow, and can close."], "structure": {"cell": {"a": 15.161, "b": 6.679, "c": 15.936, "beta": 107.02}, "sites": [["Ag", "4c", 0.25, 0.25, 0], ["Sb", "4e", 0, 0.5571, 0.25], ["C", "8f", 0.0418, 0.042, 0.4331], ["C", "8f", 0.0558, 0.1133, 0.0736], ["C", "8f", 0.1505, 0.18, 0.5674], ["C", "8f", 0.1653, 0.3552, 0.5235], ["C", "8f", 0.231, 0.0317, 0.3483], ["C", "8f", 0.2497, 0.2006, 0.3061], ["N", "8f", 0.0971, 0.0251, 0.5246], ["N", "8f", 0.1921, 0.1582, 0.6536], ["N", "8f", 0.2242, 0.4946, 0.5662], ["H", "8f", 0.0376, 0.1072, 0.9042], ["H", "8f", 0.0541, 0.2628, 0.0452], ["H", "8f", 0.0743, 0.1387, 0.3961], ["H", "8f", 0.0971, 0.1173, 0.1419], ["H", "8f", 0.1299, 0.3854, 0.4553], ["H", "8f", 0.1822, 0.0812, 0.815], ["H", "8f", 0.2165, 0.2201, 0.2365], ["F", "4e", 0, 0.2739, 0.25], ["F", "4e", 0, 0.8401, 0.25], ["F", "8f", 0.0349, 0.4483, 0.645], ["F", "8f", 0.1254, 0.4381, 0.82]], "relaxed_in": "r²SCAN+rVV10", "starting_structure": "a measured one from the Crystallography Open Database"}, "values": {"sites": {"Sb": {"isomer_shift_mm_per_s": 9.85, "quadrupole_coupling_mm_per_s": -0.99, "Vzz_1e21_V_per_m2": 2.25, "asymmetry": 0.53, "Vzz_axis": "along a"}}}, "ground_state": {"method": "r²SCAN+rVV10", "program": "dft", "energy_above_hull_meV_per_atom": 241, "magnetic_order": "none"}, "notes_on_the_results": {"notes": ["By Löwdin's projections, Sb's valence shell holds 0.88 s and 1.47 p electrons, of which the p orbital along the axis of Vzz holds 0.49 electrons, and the two across it 0.49 each on average. These counts move charge from anions to cations, so they compare only between sites with like neighbours, and to about 0.03 electron. In our tests an imbalance of under 0.2 electron followed the gradient poorly. In a few test crystals an s electron was worth about −19 mm/s of shift, and a p electron +1.", "The remaining notes are on the crystal's structure and ground state.", "Its volume ends 5% smaller than in the measured structure from which it began. The calculation leaves out thermal and zero-point expansion."]}, "run_times": {"this_property": ["r²SCAN+rVV10 single point with electric field gradients (80 atoms, 48 k-points): 32 s on 16 vCPUs (AMD EPYC).", "r²SCAN+rVV10 single point (80 atoms, 48 k-points): 58 s on 16 vCPUs (AMD EPYC).", "Together these used 24 vCPU-minutes."]}}